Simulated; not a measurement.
{"formula": "NaLiHSiB3O8", "space_group": "P2_1/c", "property": "relaxed structure and ground state", "method": {"name": "B3LYP", "program": "dft", "in_general": "The crystal is relaxed with density functional theory in a plane-wave PAW code, using B3LYP, a hybrid functional that was fitted to molecules, with a fifth of exact exchange, with spin. DFT starts from a learned potential's guess (PET-MAD or PET-OMat) where that lies near the starting structure, and from the starting structure too where the guess goes far. A few collinear magnetic orders are tried wherever a moment survives, and the relaxation keeps the starting symmetry unless such an order lowers it. All this is at 0 K, for perfectly ordered crystals, without zero-point energy, spin–orbit coupling, a Hubbard U or long-range dispersion forces. Here r²SCAN relaxes each crystal first and searches its magnetic orders. B3LYP then relaxes it again on a coarser k-mesh, and its energy is corrected to the usual mesh by the change that r²SCAN shows between the two. In HSE06, where we tested it, that leaves an error of about 2 meV per atom in an insulator, and up to 20 in a metal. Where both functionals give a crystal no moments and a gap of over 0.15 eV, and r²SCAN shows that the coarser mesh displaces its structure, that is corrected in the same way."}, "values": {"volume_Å3_per_atom": 10.15, "density_g_per_cm3": 2.39, "formation_energy_eV_per_atom": -2.547, "band_gap_eV": 7.31, "least_direct_gap_eV": 7.31, "magnetic_order": "none"}, "structure": {"cell": {"a": 6.826, "b": 13.896, "c": 7.786, "beta": 124.45}, "sites": [["Na", "4e", 0.0221, 0.0075, 0.2451], ["Li", "4e", 0.4635, 0.2034, 0.1196], ["H", "4e", 0.3144, 0.6149, 0.0692], ["Si", "4e", 0.0378, 0.7476, 0.7082], ["B", "4e", 0.2383, 0.1527, 0.6846], ["B", "4e", 0.3133, 0.6513, 0.5837], ["B", "4e", 0.4673, 0.0057, 0.7223], ["O", "4e", 0.039, 0.1552, 0.711], ["O", "4e", 0.123, 0.6595, 0.3618], ["O", "4e", 0.189, 0.2207, 0.5189], ["O", "4e", 0.254, 0.052, 0.624], ["O", "4e", 0.2654, 0.7146, 0.708], ["O", "4e", 0.3172, 0.5475, 0.6431], ["O", "4e", 0.4594, 0.1764, 0.878], ["O", "4e", 0.4687, 0.5918, 0.1817]], "relaxed_in": "B3LYP", "starting_structure": "a measured one from the Crystallography Open Database", "before_relaxation": {"space_group": "P2_1/c", "cell": {"a": 6.762, "b": 13.802, "c": 7.688, "beta": 124.09}, "sites": [["Na", "4e", 0.0267, 0.0094, 0.2456], ["Li", "4e", 0.462, 0.1995, 0.1383], ["H", "4e", 0.301, 0.6007, 0.064], ["Si", "4e", 0.0378, 0.7461, 0.7048], ["B", "4e", 0.2096, 0.1602, 0.6623], ["B", "4e", 0.308, 0.6507, 0.584], ["B", "4e", 0.471, 0.0022, 0.714], ["O", "4e", 0.0267, 0.1517, 0.7127], ["O", "4e", 0.115, 0.6584, 0.3491], ["O", "4e", 0.1843, 0.2241, 0.5105], ["O", "4e", 0.2543, 0.0506, 0.6239], ["O", "4e", 0.2673, 0.7182, 0.7102], ["O", "4e", 0.3154, 0.544, 0.648], ["O", "4e", 0.4511, 0.1725, 0.8802], ["O", "4e", 0.4701, 0.5949, 0.1638]]}}, "measured": ["Measured at 298 K: a = 6.762 Å, b = 13.802 Å, c = 7.688 Å and β = 124.09° (Whitfield et al., Acta Crystallographica B, 2007; COD 2102838). The relaxed volume is 2.5% larger. In the measured cell, the relaxed fractional coordinates put every atom within 0.21 Å of its measured place. One B atom's 4 nearest O in the measured crystal lie at a mean of 1.52 Å, and in the relaxed one the same atoms lie at a mean of 1.47 Å. Either the calculation or the measurement may be at fault, since published coordinates are often much less sure than the cell."], "notes_on_the_results": {"notes": ["Relaxed NaLiHSiB₃O₈: space group P2_1/c, 60 atoms in the primitive cell, 10.15 Å³ per atom, 2.39 g/cm³", "Neighbours: Na has 6 O at 2.28 to 2.73 Å. Li has 4 O at 1.89 to 2.05 Å [LiO₄ tetrahedron, angles 102 to 119°; 1 more O at 2.63 Å]. H has 1 O at 0.97 Å, and faces 1 O at 2.22 Å (O–H···O 174°). Si has 4 O (2 at 1.62, 1 at 1.63 and 1 at 1.64 Å) [SiO₄ tetrahedron, angles 106 to 114°]. B1 and B2 have 4 O at 1.44 to 1.51 Å. B3 has 3 O (2 at 1.36 and 1 at 1.39 Å). O1 and O2 have 1 B at 1.47 to 1.49 Å, 1 Si at 1.63 to 1.64 Å (B–O–Si 126 to 130°) and 1 Na at 2.28 to 2.36 Å. O3 and O5 have 1 B at 1.47 to 1.48 Å, 1 Si at 1.62 Å (B–O–Si 137 to 138°) and 1 Li at 1.89 to 1.93 Å. O4 and O6 have 2 B at 1.36 to 1.51 Å (118 to 120° apart) and 2 Na at 2.51 to 2.73 Å. O7 has 2 B at 1.44 and 1.45 Å (122° apart) and 1 Li at 1.90 Å. O8 has 1 H at 0.97 Å, 1 B at 1.39 Å and 1 Li at 2.05 Å. The shortest Li–Si distance is 2.95 Å, Na–B 3.03 Å, Na–Si 3.47 Å, Na–Na 3.66 Å and Si–Si 3.89 Å.", "DFT ends in this structure both from the starting structure and from a learned potential's guess. Those two relaxations were in r²SCAN, from whose result B3LYP went on.", "Formation energy: −2.547 eV per atom, from bcc Na (space group Im-3m), bcc Li (space group Im-3m), H₂ molecules, Si (space group Fd-3m), α-rhombohedral B (space group R-3m) and O₂ molecules.", "Magnetism: no moments.", "r²SCAN had relaxed the crystal to 9.85 Å³ per atom.", "Band gap (B3LYP): 7.31 eV, direct, at Γ. On this structure r²SCAN's gap is 5.85 eV, and direct."]}, "run_times": {"this_calculation": ["The learned potential PET-MAD, first guess at the structure, which DFT may not use (60 atoms): 22 s on 4 vCPUs (AMD EPYC).", "r²SCAN single point, 4 runs (60 atoms): from 12 s (18 k-points, spin-polarised) to 27 s (90 k-points) on 16 vCPUs, summing to 75 s.", "r²SCAN single point (60 atoms, 6 k-points): 11 s on 4 vCPUs (AMD EPYC).", "r²SCAN relaxation, 2 runs (60 atoms): 11 s (18 k-points, 5 steps) and 12 s (12 k-points, 7 steps) on 16 vCPUs (AMD EPYC).", "B3LYP relaxation (60 atoms, 6 k-points, 7 steps): 59 s on 16 vCPUs (AMD EPYC).", "r²SCAN single point with band energies, 2 runs (60 atoms, 18 k-points): 24 s (bands at 72 k-points) and 33 s (bands at 7 k-points) on 16 vCPUs (AMD EPYC).", "B3LYP single point with band energies (60 atoms, 12 k-points, bands at 1 k-point): 51 s on 32 vCPUs (AMD EPYC).", "Together these used 86 vCPU-minutes."]}}